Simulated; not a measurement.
{"formula": "HfFeIrAl", "space_group": "F-43m", "property": "phonon spectrum", "method": {"name": "harmonic phonons by finite displacements in r²SCAN", "program": "The DFT code for the forces and phonopy 4.13 for the interpolation, with our own scripts for the force constants and sums", "known_error": "In our tests of r²SCAN on insulators without moments, the highest optical frequency at Γ, without any longitudinal shift, was typically 1.3% from the measured one (91 crystals) and the entropy at 298 K 1.2% (62), with nine in ten within about 6 and 4%, but one soft polar mode was 30% too low."}, "notes": ["The force constants are from frozen waves at 6 distinct wavevectors, on a superlattice that is at least 12 Å across.", "The LO–TO splitting is from Born charges and ε∞ found by perturbation theory with r²SCAN.", "The optical frequencies at Γ are without the shift of the longitudinal modes.", "The sums over the modes are given whether or not the crystal survives to each temperature, and leave out anharmonicity and thermal expansion.", "An instability between the calculated wavevectors could be missed, as could a weak one to a uniform strain.", "The Debye temperature is that of a Debye spectrum with the same mean frequency, and can lie far from the usual one, which rests on the sound waves.", "The dispersion's lines are in the reciprocal axes of the conventional cell, and run from Γ up to the wave that doubles the primitive cell. A point with * is interpolated, which is least sure for the lowest branches, and can make a real mode imaginary. At ζ = 0 the longitudinal modes have their shift for that direction.", "The values leave out spin–orbit coupling.", "The remaining notes are on the crystal's structure and ground state.", "r²SCAN puts the magnetic metals Cr, Fe and Co too low in energy beside many of their compounds, so one that has been made can seem unstable, most of all where that element is among its competing phases.", "In an intermetallic compound, boride, carbide or silicide of a transition metal, the gap in r²SCAN can be too wide as well as too narrow."], "structure": {"cell": {"a": 6.146}, "sites": [["Hf", "4a", 0, 0, 0], ["Fe", "4c", 0.25, 0.25, 0.25], ["Ir", "4d", 0.75, 0.75, 0.75], ["Al", "4b", 0.5, 0.5, 0.5]], "relaxed_in": "r²SCAN", "starting_structure": "a calculated one from the Open Quantum Materials Database"}, "values": {"has_imaginary_modes": false, "highest_frequency_cm-1": 360, "optical_frequencies_at_gamma_cm-1": [186, 186, 186, 239, 239, 239, 297, 297, 297], "highest_longitudinal_frequency_at_gamma_cm-1": 321, "frequencies_at_zone_boundary_cm-1": {"L": [99, 99, 155, 176, 176, 184, 223, 223, 245, 297, 297, 318], "X": [113, 113, 153, 164, 166, 166, 222, 222, 244, 303, 303, 360]}, "dispersion_cm-1": {"(ζ, 0, 0)": {"ζ = 0": [0, 0, 0, 186, 186, 200, 239, 239, 246, 297, 297, 321], "ζ = 1/4*": [42, 42, 70, 183, 183, 199, 235, 235, 243, 298, 298, 329], "ζ = 1/2": [80, 80, 121, 175, 175, 190, 227, 227, 239, 300, 300, 346], "ζ = 3/4*": [105, 105, 147, 168, 168, 173, 223, 223, 241, 302, 302, 358], "ζ = 1": [113, 113, 153, 164, 166, 166, 222, 222, 244, 303, 303, 360]}, "(ζ, ζ, 0)": {"ζ = 0": [0, 0, 0, 186, 186, 200, 239, 239, 246, 297, 297, 321], "ζ = 1/4*": [53, 59, 96, 181, 188, 191, 233, 234, 243, 298, 299, 326], "ζ = 1/2": [91, 106, 140, 165, 182, 183, 225, 232, 241, 297, 307, 320], "ζ = 3/4*": [110, 120, 147, 155, 172, 181, 222, 229, 239, 299, 309, 339], "ζ = 1": [113, 113, 153, 164, 166, 166, 222, 222, 244, 303, 303, 360]}, "(ζ, ζ, ζ)": {"ζ = 0": [0, 0, 0, 186, 186, 200, 239, 239, 246, 297, 297, 321], "ζ = 1/8*": [35, 35, 63, 186, 186, 197, 236, 236, 245, 298, 298, 323], "ζ = 1/4*": [66, 66, 115, 184, 184, 188, 231, 231, 245, 299, 299, 323], "ζ = 3/8*": [89, 89, 146, 179, 179, 183, 225, 225, 246, 298, 298, 320], "ζ = 1/2": [99, 99, 155, 176, 176, 184, 223, 223, 245, 297, 297, 318]}}, "density_of_states": {"bin_width_cm-1": 20, "percent_of_modes": [0, 0, 1, 2, 5, 10, 2, 8, 13, 9, 0, 21, 4, 0, 8, 9, 6, 2]}, "mean_frequency_cm-1": 207, "mean_frequency_by_element_cm-1": {"Hf": 158, "Fe": 226, "Ir": 146, "Al": 300}, "debye_temperature_of_the_mean_frequency_K": 398, "widest_gap_cm-1": 50, "branch_groups": [{"branches": 6, "range_cm-1": [0, 200], "kinetic_energy_percent": {"Ir": 48, "Hf": 44}}, {"branches": 3, "range_cm-1": [222, 246], "kinetic_energy_percent": {"Fe": 86}}, {"branches": 3, "range_cm-1": [296, 360], "kinetic_energy_percent": {"Al": 91}}], "zero_point_energy_meV_per_atom": 38.6, "vibrational_free_energy_meV_per_atom": {"50 K": 38, "100 K": 36, "200 K": 22, "298 K": -2, "600 K": -119, "1000 K": -332}, "vibrational_entropy_J_per_K_mol_atoms": {"50 K": 1.7, "100 K": 7.5, "200 K": 19.3, "298 K": 28.0, "600 K": 44.6, "1000 K": 57.2}, "isochoric_heat_capacity_J_per_K_mol_atoms": {"50 K": 4.4, "100 K": 12.9, "200 K": 20.5, "298 K": 22.8, "600 K": 24.4, "1000 K": 24.7}, "isochoric_specific_heat_at_298_K_J_per_g_K": 0.201, "mean_on_site_force_constant_N_per_m": {"Hf": 291, "Fe": 172, "Ir": 264, "Al": 146}, "rms_displacement_along_one_axis_at_298_K_Å": {"Hf": 0.051, "Fe": 0.059, "Ir": 0.052, "Al": 0.065}, "rms_displacement_along_one_axis_at_0_K_Å": {"Hf": 0.026, "Fe": 0.038, "Ir": 0.026, "Al": 0.047}}, "ground_state": {"method": "r²SCAN", "program": "dft", "energy_above_hull_meV_per_atom": 50, "magnetic_order": "none"}, "notes_on_the_results": {"notes": ["The zone's boundary is listed only where a wave doubles the cell. The softest mode there has 53% of its kinetic energy on Ir and 44% on Hf, and moves the atoms mostly across the wavevector."]}, "run_times": {"this_property": ["r²SCAN single point, 5 runs (4 atoms, 1,024 k-points): 10 to 45 s each on 4 vCPUs (AMD EPYC), summing to 3.0 min.", "r²SCAN single point, 14 runs: from 24 s (8 atoms, 512 k-points) to 66 s (16 atoms, 256 k-points) on 16 vCPUs (AMD EPYC), summing to 10 min.", "r²SCAN DFPT permittivity and Born charges with their ground state (4 atoms, 9×9×9 k-mesh, 19×19×19 k-mesh for the density and further k-points of its own for the field's response): 2.9 min on 4 vCPUs (AMD EPYC).", "phonopy, phonon spectrum and thermal properties from given force constants (4 atoms): 2 s on 4 vCPUs (AMD EPYC).", "phonopy, phonon density of states from given force constants (4 atoms): 2 s on 4 vCPUs (AMD EPYC).", "phonopy, phonon dispersion from given force constants (4 atoms): 1 s on 4 vCPUs (AMD EPYC).", "Together these used 3.1 vCPU-hours."]}}